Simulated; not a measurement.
{"formula": "CaNiGa5", "space_group": "P4/mmm", "property": "relaxed structure and formation energy", "method": {"name": "r²SCAN", "program": "dft", "known_error": "On alloys and other crystals with few anions or none in our tests, it missed measured formation enthalpies by 0.05 eV per atom and volumes by 1.5% on average. Its competing phases and elements may have used any of our builds. Put on one zero, their energies agreed within 0.13 meV per atom in nine of ten, but about one magnetic run in fifty ended in another state."}, "notes": ["A learned potential took the relaxation's first steps, and DFT finished it. No distortion of lower symmetry was looked for, except any that an order of spins or orbitals brings, so the crystal may be unstable against one.", "The hull is built from a list of measured and predicted phases of these elements, in the same method. Most of those were relaxed by a learned potential and then loosely by DFT, which in a few left the potential's cell as it was.", "In our tests the cohesive energies of 22 transition metals missed by 0.4 eV per atom on average, and a compound carries its elements' errors in proportion.", "The states at the Fermi level are averaged over about 0.1 eV.", "A label such as Ga1 counts that element's sites, in the structure's order.", "The formation energy is relative to fcc Ca, ferromagnetic fcc Ni and α-Ga.", "Our list of phases has no other structure of this formula, so none was compared."], "values": {"formation_energy_eV_per_atom": -0.351, "energy_above_hull_meV_per_atom": 92, "cohesive_energy_eV_per_atom": 3.34, "band_gap_eV": 0.0, "states_at_fermi_level_per_eV_per_atom": 0.29, "unenhanced_sommerfeld_coefficient_mJ_per_K2_per_mol_of_atoms": 0.68, "density_g_per_cm3": 6.15, "volume_Å3_per_atom": 17.25, "magnetic_order": "none", "dimensions_of_bonding": 3, "is_polar": false, "nearest_neighbours_Å": {"Ni–Ga": 2.48, "Ga–Ga": 2.6, "Ca–Ga": 2.96}, "neighbours": {"Ca": "12 Ga (8 at 2.96 and 4 at 2.99 Å)", "Ni": "8 Ga at 2.48 Å [cube]", "Ga1": "8 Ga at 2.96 Å and 4 Ca at 2.99 Å [cuboctahedron]", "Ga2": "2 Ni at 2.48 Å, 7 Ga (1 at 2.60, 2 at 2.96 and 4 at 2.99 Å) and 2 Ca at 2.96 Å"}, "shortest_distances_of_other_pairs_Å": {"Ca–Ni": 3.37}, "lowest_mixture_of_other_formulas": [{"formula": "CaGa4", "space_group": "I4/mmm", "share_of_atoms": 0.536, "formation_energy_eV_per_atom": -0.422, "structure_is_from": "the Materials Project"}, {"formula": "Ni2Ga3", "space_group": "P-3m1", "share_of_atoms": 0.357, "formation_energy_eV_per_atom": -0.426, "structure_is_from": "the Materials Project"}, {"formula": "CaGa2", "space_group": "P6_3/mmc", "share_of_atoms": 0.107, "formation_energy_eV_per_atom": -0.601, "structure_is_from": "the Materials Project"}], "energy_above_that_mixture_meV_per_atom": 92}, "structure": {"cell": {"a": 4.233, "c": 6.739}, "sites": [["Ca", "1a", 0, 0, 0], ["Ni", "1b", 0, 0, 0.5], ["Ga", "1c", 0.5, 0.5, 0], ["Ga", "4i", 0, 0.5, 0.3073]], "relaxed_in": "r²SCAN", "before_relaxation": {"source": "a calculated one from the Alexandria database", "space_group": "P4/mmm", "cell": {"a": 4.293, "c": 6.844}, "sites": [["Ca", "1a", 0, 0, 0], ["Ni", "1b", 0, 0, 0.5], ["Ga", "1c", 0.5, 0.5, 0], ["Ga", "4i", 0, 0.5, 0.3073]]}}, "notes_on_the_results": {"notes": ["No lower state came from starting with parallel or opposed spins."]}, "run_times": {"relaxation_and_ground_state": ["The learned potential PET-OMat, first guess at the structure, which DFT may not use (7 atoms): 11 s on 4 vCPUs (AMD EPYC).", "r²SCAN single point, 9 runs: from 7 s (7 atoms, 294 k-points, light settings) to 21 s (14 atoms, 144 k-points, spin-polarised, light settings) on 4 vCPUs (AMD EPYC), summing to 1.9 min.", "r²SCAN single point (14 atoms, 144 k-points, spin-polarised, light settings): 8 s on 16 vCPUs (AMD EPYC).", "r²SCAN relaxation (7 atoms, 294 k-points, 5 steps): 12 s on 4 vCPUs (AMD EPYC).", "r²SCAN single point with band energies (7 atoms, 384 k-points, bands at 186 k-points): 15 s on 4 vCPUs (AMD EPYC).", "Together these used 12 vCPU-minutes."]}}